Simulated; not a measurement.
{"formula": "Hf2Cu4ZnAl", "space_group": "P-3m1", "property": "electric field gradients and quadrupole couplings", "method": {"name": "r²SCAN", "program": "dft", "known_error": "In our tests on 74 crystals, 83 quadrupole couplings of various elements lay typically 10% from the measured ones, and within 25% four times in five, though small ones can be far off."}, "notes": ["The gradients are for atoms at rest. Vzz is the tensor's principal value of largest size. A coupling is the size of eQVzz/h, for the isotope's tabulated quadrupole moment Q (Stone, IAEA, INDC(NDS)-0833, 2021). A site's number counts its element's sites in the structure's order.", "Spin–orbit coupling is left out, which can move the gradients at and beside Hf. In our tests it moved some heavy elements' by next to nothing, and Bi's in Bi₂Se₃ by over half."], "caution": "Some of these results are doubtful; see the notes after them.", "values": {"sites": {"Hf": {"Vzz_1e21_V_per_m2": -9.82, "asymmetry": 0.0, "isotope": "177Hf", "quadrupole_coupling_size_MHz": 800, "highest_NQR_line_MHz": 171}, "Cu1": {"Vzz_1e21_V_per_m2": -0.7, "asymmetry": 0.0, "Vzz_axis": "along c (along its bonds to Cu and Hf)", "isotope": "63Cu", "quadrupole_coupling_size_MHz": 3.72, "highest_NQR_line_MHz": 1.86}, "Cu2": {"Vzz_1e21_V_per_m2": 0.64, "asymmetry": 0.0, "Vzz_axis": "along c (along its bonds to Cu and Hf)", "isotope": "63Cu", "quadrupole_coupling_size_MHz": 3.39, "highest_NQR_line_MHz": 1.69}, "Zn": {"Vzz_1e21_V_per_m2": 9.92, "asymmetry": 0.0, "isotope": "67Zn", "quadrupole_coupling_size_MHz": 29.3, "highest_NQR_line_MHz": 8.78}, "Al": {"Vzz_1e21_V_per_m2": 2.35, "asymmetry": 0.0, "isotope": "27Al", "quadrupole_coupling_size_MHz": 8.32, "highest_NQR_line_MHz": 2.5}}}, "structure": {"cell": {"a": 4.174, "c": 7.88}, "sites": [["Hf", "2d", "1/3", "2/3", 0.2472], ["Cu", "2d", "1/3", "2/3", 0.5899], ["Cu", "2d", "1/3", "2/3", 0.9133], ["Zn", "1a", 0, 0, 0], ["Al", "1b", 0, 0, 0.5]], "relaxed_in": "r²SCAN", "starting_structure": "a calculated one from the Open Quantum Materials Database"}, "ground_state": {"method": "r²SCAN", "program": "dft", "energy_above_hull_meV_per_atom": 14, "magnetic_order": "none"}, "notes_on_the_results": {"notes": ["By Löwdin's projections, Cu1's d orbitals hold 9.66 electrons, and dxy + dx²−y² − (dxz + dyz)/2 − dz² is +0.01, with z along the axis of Vzz; Cu2's d orbitals hold 9.67 electrons, and dxy + dx²−y² − (dxz + dyz)/2 − dz² is +0.04, with z along the axis of Vzz. These counts move charge from anions to cations, so they compare only between sites with like neighbours, and to about 0.03 electron. A positive imbalance makes Vzz more positive, but uneven p orbitals, which aren't counted, often outweigh it.", "At Hf, Zn and Al, a coarser mesh of k-points may change the gradient by up to a quarter, or by 0.04 × 10²¹ V/m² where it is small."]}, "run_times": {"this_property": ["r²SCAN single point with electric field gradients, 2 runs (8 atoms): 24 s (1,800 k-points) and 32 s (4,400 k-points) on 16 vCPUs (AMD EPYC).", "r²SCAN single point (8 atoms, 972 k-points): 44 s on 4 vCPUs (AMD EPYC).", "Together these used 18 vCPU-minutes."]}}